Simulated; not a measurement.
{"step": "Ni(CH2CHCH2)(Cp)* → Ni(Cp)* + CH2CHCH2*", "covered_by": "Cl*, 9 in the cell, or 7.8 a nm²", "abbreviations": {"Cp": "cyclopentadienyl, C5H5"}, "face": "NiSi₂(111)", "about": "Part of a network of reactions for the thermal atomic layer deposition of NiSi2 on itself. The slab was cut from the crystal at rev-vdW-DF2's lattice (a = 5.437 Å), and is 10.9 Å thick, with its lowest 50% of atoms held and Si outermost. In rev-vdW-DF2 it had the lowest surface energy of 18 endings of 9 low-index faces that aren't polar, each in its smallest cell, at chemical potentials midway between those of the film's equilibria with its two neighbouring solids. In rev-vdW-DF2's tests of this slab with Cl, CO and an adatom, a finer k-mesh than the energies' moved an energy of adsorption by up to 0.02 eV (2.5%), a wider cell (where the site was the same) by 0.009 eV (1.1%), and more held layers by 0.01 eV (1.2%), where the percentages are of those energies' mean size.", "method": "Plane-wave PAW DFT in our DFT code. rev-vdW-DF2 made the structures and vibrations, from starts that learned potentials proposed, and r²SCAN+rVV10, optB88-vdW and RPBE are single points on those structures. optB88-vdW is close kin to rev-vdW-DF2, so their agreement shows little. RPBE has no dispersion, so it binds large fragments too weakly, to the slab and to each other. A star marks what is adsorbed. Energies are electronic, with no zero-point energy unless they say so. PET-MAD ran with D3 dispersion. The slab is Ni36Si72, with its lowest 54 atoms held, in a cell of 1.15 nm² by 32.5 Å, with a dipole correction. Its k-mesh is 2×2 shifted for structures and 3×3 shifted for energies, which are extrapolated from a Gaussian smearing of 0.2 eV. Each energy had a search for lower electronic states. rev-vdW-DF2's also tested for a magnet, and the other methods have spin only where it found one. In a bond or a structure the slab's atoms are marked (s) and the layer's (l), and z is from the slab's highest atom under the layer alone. Atoms count as bonded within 1.22 times the sum of their covalent radii plus 0.1 Å, and hollows of different stacking aren't told apart. Wavenumbers are with the slab held still, so by the reduced mass the stretch of a bond to one of its atoms is too low, by up to about half where that atom is much the lighter. The layer is held still too, so the stretch of a heavy atom's bond to one of its light atoms can be several times too low. The layer's copies are spectators, and whatever the equation names is added to them. Every structure has that same count, which stay whole on the slab but are arranged anew, and its energy is taken against the layer alone, as its own search arranged it, which needn't be the lowest way. What is added can squeeze the spectators into the rest of a small cell, which can cost more than on a wide face at this coverage. Only a metal atom that is added, bare or in a complex, may bond to spectators, and not if one of its ligands is their like. Any other bond to one counts as another species, and so as another step. Whether such a layer would form, or last at a process's temperature, isn't tested here. Each reactant and product is at its lowest found, in a cell of its own with the whole layer. But Ni(CH2CHCH2)(Cp)* was sought by landing the free molecule, so a lower form may lie behind a barrier. A path may pass through such a form, and the values still count from the given one.", "the_layer_alone_in_rev-vdW-DF2": {"copies_by_their_bonds": {"Cl to 1 Si": 9}}, "search": "The learned potential PET-MAD began 32 scans, tried tops in 144 further arrangements of the spectators, and refined the lowest. DFT tried 3 of its lowest paths, and a lower one may exist. Moves between sites, of the spectators too, are taken to be faster than the step.", "known_errors": ["Against 15 barriers of small molecules on Ru, Rh, Ir and NiAl, derived from measurements (three are those of functionals that match molecular beams, one of them RPBE), the mean absolute error was 0.41 eV (46% of the mean size) in rev-vdW-DF2, 0.50 (55%) in r²SCAN+rVV10, 0.35 (39%) in optB88-vdW and 0.16 (18%) in RPBE. On average rev-vdW-DF2 put the 7 from the gas 0.56 eV (77%) too low, the 5 splittings on the surface 0.29 eV (31%) too low and the 3 recombinations 0.28 eV (22%) too high. In rev-vdW-DF2, 29 differences between them of over 0.2 eV (0.87 on average) were 58% off, and 86% had the right sign. So rev-vdW-DF2 missed our pass mark (0.2 eV and 25%, with differences under 50% off and 85% right in sign). RPBE met it. Trends between faces are barely tested. No measured case had a halogen, a precursor or a large ligand, or was on Mo or a silicide.", "In all 26 whole reactions that were checked against tabulated enthalpies (of metal halides, carbonyls and RuO₄), all four methods put the way from the gaseous precursor to the film too far uphill, by a mean 1.6 to 1.9 eV a molecule (47% to 57% of the mean size). Their spread doesn't show this error, and how it's shared among the steps is unknown.", "That check is of clean faces. Among spectators only two values were checked, water's binding among O on Ru and CO's barrier to burning among O on Rh (with 0.44 of a layer, against the measured 0.5), and the mean absolute error was 0.18 eV (20% of the mean size) in rev-vdW-DF2, 0.33 (37%) in r²SCAN+rVV10, 0.18 (21%) in optB88-vdW and 0.27 (30%) in RPBE. These are too few for a pass.", "A lower arrangement may exist. A fragment that is no step's reactant has seldom had such a start.", "Of 161 random states and tops on covered faces, a search twice as long from another seed found one lower by over 0.1 eV for 29 (18%), by 1.12 eV at most, and only a higher one for 25. It found one for 1 of the 2 that had none.", "In 14 random cases with no spin in the narrower cells, VASP's r²SCAN+rVV10 gave the saddles' heights over their two ends within 0.008 eV of this program's on average (1.0% of their mean size), and 0.04 eV at worst."], "outcome": "The top is a saddle that was converged on DFT's forces, with a negative curvature along its mode. DFT relaxations from its two sides gave the structures before and after it. Those could stop at 0.05 eV/Å, so either may be a shelf and no true minimum.", "top_above_the_reactants_eV": {"covered": {"rev-vdW-DF2": 1.81, "r²SCAN+rVV10": 1.56, "optB88-vdW": 1.74, "RPBE": 2.79, "range": "1.23 eV, 62% of their mean size (0.25 eV without RPBE)"}, "clean": {"rev-vdW-DF2": 0.31, "r²SCAN+rVV10": 0.43, "optB88-vdW": 0.25, "RPBE": 0.27}}, "top_above_the_free_molecule_eV": {"covered": {"rev-vdW-DF2": 1.15, "r²SCAN+rVV10": 0.82, "optB88-vdW": 0.9, "RPBE": 2.77, "range": "1.95 eV, 138% of their mean size (0.33 eV without RPBE)", "signs": "agree"}, "clean": {"rev-vdW-DF2": -1.41, "r²SCAN+rVV10": -1.51, "optB88-vdW": -1.59, "RPBE": -0.18}}, "rise_of_the_top_from_the_clean_face_eV": {"rev-vdW-DF2": 2.56, "r²SCAN+rVV10": 2.33, "optB88-vdW": 2.49, "RPBE": 2.95, "range": "0.62 eV, 24% of their mean size (0.23 eV without RPBE)", "signs": "agree"}, "rates": {"about": "By transition-state theory, at kT/h over the highest in free energy of the top and the two sides, with no tunnelling, diffusion or count of equivalent paths. Where two fragments meet, a constant is per site, and is to be multiplied by both coverages. The adsorbate's atoms vibrate harmonically on a rigid slab, with imaginary modes and those under 50 cm⁻¹ raised to that, which understates the entropy of what is loosely bound. They leave out the layer's own vibrations and the entropy of its arrangements. The products apart have no energy here, so no rise to them is counted.", "°C": [200, 300, 400], "forward": {"rev-vdW-DF2_zero_point_change_to_the_top_eV": -0.03, "rev-vdW-DF2_prefactor_over_the_top_at_300_°C_per_s": "1.3e+12", "log10_rate_constant_per_s": {"rev-vdW-DF2": [-7.0, -3.6, -1.2], "r²SCAN+rVV10": [-4.2, -1.3, 0.7], "optB88-vdW": [-6.2, -3.0, -0.7], "RPBE": [-17.4, -12.2, -8.6], "range": [13.2, 10.9, 9.3], "range_without_RPBE": [2.8, 2.3, 1.9]}}, "from_the_gas": {"about": "Of an ideal gas that is trapped at every collision, and then either leaves or takes this step, on 15 sites a nm². It assumes a free way to where the path begins, which may be a ready hole in the layer, so the real chance may be orders of magnitude lower.", "collisions_per_site_and_s_at_10_Pa": [6300.0, 5700.0, 5300.0], "log10_chance_per_collision_if_the_way_in_is_free": {"rev-vdW-DF2": [-17.6, -15.2, -13.5], "r²SCAN+rVV10": [-14.1, -12.4, -11.1], "optB88-vdW": [-14.9, -13.0, -11.7], "RPBE": [-34.8, -29.5, -25.7], "range": [20.7, 17.1, 14.6], "range_without_RPBE": [3.5, 2.8, 2.4]}}}, "in_rev-vdW-DF2": {"apart": {"Ni(CH2CHCH2)(Cp)*": "it lies clear of the slab"}, "along_the_path": {"before": {"eV_against_the_top_on_the_structures_mesh": -0.75, "parting_Ni1–C5_Å": 2.07, "bonded": "C to 1 Si; Ni to a spectator's Cl"}, "top": {"eV_against_the_top_on_the_structures_mesh": 0.0, "parting_Ni1–C5_Å": 2.91, "bonded": "C to 1 Si; Ni to a spectator's Cl (×2)"}, "after": {"eV_against_the_top_on_the_structures_mesh": -0.18, "parting_Ni1–C5_Å": 3.85, "bonded": "C to 1 Si; Ni to a spectator's Cl (×2)"}}, "at_the_top": {"bonds_to_the_slab_Å": {"C2–Si(s)": [1.92]}, "own_bonds_Å": {"C2–C5": 1.49, "C5–C7": 1.34, "Ni1–C10": 2.14, "Ni1–C12": 2.17, "C10–C12": 1.43, "Ni1–C14": 2.15, "C12–C14": 1.43, "Ni1–C16": 2.12, "C14–C16": 1.43, "Ni1–C18": 2.1, "C10–C18": 1.43, "C16–C18": 1.43}, "bader_charge_e": 0.05, "bader_charges_e": {"Ni1": 0.73, "C2": -0.65, "C5": -0.05, "C7": -0.05, "C10": -0.1, "C12": -0.09, "C14": -0.09, "C16": -0.1, "C18": -0.11}, "work_function_eV": {"the_layer_alone": 5.79, "with_it": 4.49}, "moment_of_the_cell_μB": 1.78, "wavenumbers_cm-1": "76i 35 57 67 84 86 101 142 146 169 241 250 256 336 346 504 563 577 622 706 773 789 797 819 820 872 887 902 925 981 995 998 1041 1043 1077 1110 1118 1161 1247 1289 1320 1325 1355 1400 1407 1410 1614 2920 2987 3031 3082 3120 3135 3135 3147 3150 3159", "to_the_nearest_spectators_Å": ["Ni1–Cl(l) 2.22", "Ni1–Cl(l) 2.65", "H6–Cl(l) 2.58", "H4–Cl(l) 2.58"], "structure_Å": "Ni1 0.00 0.00 3.83; C2 -1.54 -2.73 1.88; H3 -2.23 -3.53 2.20; H4 -2.10 -1.78 1.95; C5 -0.31 -2.67 2.71; H6 0.57 -2.24 2.24; C7 -0.19 -3.17 3.95; H8 -1.02 -3.67 4.46; H9 0.77 -3.13 4.47; C10 -0.50 -0.40 5.87; H11 -0.35 -1.37 6.34; C12 0.44 0.67 5.84; H13 1.44 0.66 6.27; C14 -0.13 1.74 5.08; H15 0.35 2.68 4.84; C16 -1.43 1.33 4.66; H17 -2.11 1.91 4.04; C18 -1.66 0.00 5.13; H19 -2.55 -0.60 4.95; Si(s) -1.24 -2.91 -0.01; Cl(l) 1.95 -0.12 2.77; Cl(l) -0.49 0.93 1.40; Cl(l) 2.98 -3.15 2.08; Cl(l) -3.46 0.41 2.01"}}, "notes": ["Ni(CH2CHCH2)(Cp)* is bound differently on the clean face (Ni to 1 Si; C to 1 Si), so the two faces' values are of unlike states.", "The two faces' tops are bound in unlike ways, so their difference includes a change of path."], "doubts": ["The barrier to getting through the layer from the gas has no estimate here, and may be what limits this step."], "notes_on_the_results": {"doubts": ["The top, with the layer, moves an atom of the slab by about 1.04 Å, so it doesn't simply lie on the face as that was cut."]}, "run_times": ["a search for a fragment's layers with the learned potential PET-MAD (126 atoms): 3,204 s on 16 vCPUs (AMD EPYC).", "anneals by molecular dynamics, and relaxations with a learned potential, and not DFT (117 atoms): 28 s on one shared H100.", "relaxations with a learned potential, and not DFT (117 atoms): 1 s on one shared H100.", "rev-vdW-DF2 relaxation of a slab in our DFT code, 2 runs (117 atoms): 85 to 87 s each on 16 vCPUs (AMD EPYC).", "rev-vdW-DF2 single point on a slab in our DFT code, with a search for lower electronic states, 3 runs (117 atoms): 49 to 599 s each on 16 vCPUs (AMD EPYC, Intel Xeon).", "a search for a fragment's poses with the learned potential PET-MAD (127 atoms): 819 s on 16 vCPUs (AMD EPYC).", "a search for a step's saddles with the learned potential PET-MAD, 2 runs (127 to 136 atoms): 3,008 to 4,437 s each on 16 vCPUs (AMD EPYC).", "a search for a fragment's poses among spectators with the learned potential PET-MAD (136 atoms): 1,601 s on 16 vCPUs (AMD EPYC).", "rev-vdW-DF2 search for a saddle and its ends in our DFT code, with the learned potential PET-MAD choosing the steps (136 atoms): 3,841 s on 16 vCPUs (Intel Xeon).", "r²SCAN+rVV10 single point on a slab in our DFT code, with a search for lower electronic states (117 atoms): 202 s on 16 vCPUs (AMD EPYC).", "optB88-vdW single point on a slab in our DFT code, with a search for lower electronic states (117 atoms): 56 s on 16 vCPUs (Intel Xeon).", "RPBE single point on a slab in our DFT code, with a search for lower electronic states (117 atoms): 91 s on 16 vCPUs (Intel Xeon).", "rev-vdW-DF2 single point on a slab in our DFT code, with a search for lower electronic states (136 atoms): 247 s on 32 vCPUs (AMD EPYC).", "r²SCAN+rVV10 single point on a slab in our DFT code, with a search for lower electronic states (136 atoms): 452 s on 32 vCPUs (Intel Xeon).", "optB88-vdW single point on a slab in our DFT code, with a search for lower electronic states (136 atoms): 265 s on 32 vCPUs (Intel Xeon).", "RPBE single point on a slab in our DFT code, with a search for lower electronic states (136 atoms): 199 s on 32 vCPUs (AMD EPYC).", "rev-vdW-DF2 force constants of an adsorbate by finite differences in our DFT code, 4 runs (136 atoms): 1,023 to 2,661 s each on 16 vCPUs (AMD EPYC, Intel Xeon)."]}